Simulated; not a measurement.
{"formula": "Ba2TiSe4", "space_group": "P2_1/m", "property": "Seebeck coefficient against doping and temperature", "of": {"carriers": "electrons"}, "method": {"name": "Boltzmann equation at a constant relaxation time, on HSE06's bands with spin–orbit coupling, as our own script fitted them to its levels and r²SCAN's", "program": "The DFT code and BoltzTraP2 26.3.1", "known_error": "In our only tests with gaps over 1 eV in r²SCAN, on three oxides and TiCoSb, whose gaps reach 2.2 eV, it fell short of all 14 measured coefficients, typically by a third."}, "notes": ["BoltzTraP2 interpolated the bands from 322 k-points that symmetry leaves distinct, and misses further points near the edges by about 1 meV.", "Each mass is that of one parabolic band with as many electrons and the same conductivity or Seebeck coefficient.", "The values without an axis are for grains of all orientations side by side. In so low a symmetry the axes are the conductivity's principal ones, which are found anew at each doping and temperature.", "While one sign of carrier conducts, the coefficient depends on how the relaxation time changes with energy, and not on its length. The second set of values has scattering in proportion to the density of states, which in doped crystals missed measurements by more, nearly always falling short, and sometimes had the wrong sign.", "The highest power factor is sought among the dopings of 10¹⁷ to 10²¹ per cm³ that give the coefficient the carriers' own sign, and leave the Fermi level within 0.5 eV of the gap.", "Doping only moves the Fermi level in the static crystal's bands, which is crude at 10²¹ per cm³. Phonon drag and polarons are left out, and whether the crystal can be so doped or so heated isn't calculated.", "The remaining notes are on the crystal's structure and ground state.", "The gap in r²SCAN+rVV10 is typically 20 to 30% too narrow, by our tests."], "structure": {"cell": {"a": 7.06, "b": 7.023, "c": 9.27, "beta": 109.28}, "sites": [["Ba", "2e", 0.2087, 0.25, 0.0408], ["Ba", "2e", 0.2935, 0.25, 0.5792], ["Ti", "2e", 0.791, 0.25, 0.2096], ["Se", "2e", 0.5793, 0.25, 0.3633], ["Se", "2e", 0.6269, 0.25, 0.9398], ["Se", "4f", 0.0157, 0.5088, 0.2754]], "relaxed_in": "r²SCAN+rVV10", "starting_structure": "a calculated one from the Alexandria database"}, "values": {"net_doping_per_cm3": [1e+18, 1e+19, 1e+20, 1e+21], "seebeck_coefficient_microvolt_per_K": {"300 K": [-556, -360, -181, -55], "600 K": [-665, -467, -274, -110], "900 K": [-729, -531, -335, -156]}, "seebeck_coefficient_with_scattering_by_density_of_states_microvolt_per_K": {"300 K": [-468, -275, -110, 8], "600 K": [-581, -383, -193, -30], "900 K": [-647, -449, -253, -73]}, "seebeck_coefficient_by_axis_microvolt_per_K": {"best conducting": {"300 K": [-554, -358, -181, -57], "600 K": [-662, -464, -271, -102], "900 K": [-722, -524, -327, -146]}, "second": {"300 K": [-559, -363, -184, -51], "600 K": [-665, -467, -274, -105], "900 K": [-725, -526, -330, -148]}, "third": {"300 K": [-553, -357, -173, -61], "600 K": [-671, -473, -282, -145], "900 K": [-760, -562, -367, -197]}}, "conductivity_over_relaxation_time_1e18_per_ohm_m_s": {"300 K": [0.02, 0.2, 1.8, 12], "600 K": [0.014, 0.14, 1.3, 9.4], "900 K": [0.0095, 0.095, 0.92, 7.3]}, "conductivity_over_relaxation_time_by_axis_1e18_per_ohm_m_s": {"best conducting": {"300 K": [0.026, 0.26, 2.4, 16], "600 K": [0.018, 0.18, 1.7, 12], "900 K": [0.012, 0.12, 1.2, 9.1]}, "second": {"300 K": [0.024, 0.24, 2.2, 15], "600 K": [0.017, 0.17, 1.6, 12], "900 K": [0.012, 0.12, 1.1, 8.7]}, "third": {"300 K": [0.0097, 0.095, 0.86, 4.5], "600 K": [0.0066, 0.066, 0.62, 4.4], "900 K": [0.0049, 0.049, 0.48, 4.0]}}, "fermi_level_above_the_conduction_band_bottom_eV": {"300 K": [-0.1, -0.04, 0.04, 0.16], "600 K": [-0.27, -0.15, -0.03, 0.13], "900 K": [-0.48, -0.3, -0.12, 0.08]}, "conductivity_mass_in_electron_masses": {"300 K": [1.4, 1.4, 1.5, 2.3], "600 K": [2.0, 2.0, 2.1, 3.0], "900 K": [3.0, 3.0, 3.0, 3.9]}, "seebeck_mass_in_electron_masses": {"300 K": [1.6, 1.6, 1.8, 1.9], "600 K": [1.9, 1.9, 1.9, 2.0], "900 K": [2.1, 2.1, 2.1, 2.1]}, "highest_power_factor_over_relaxation_time_1e10_W_per_m_K2_s": {"300 K": 6.4, "600 K": 13, "900 K": 18}, "doping_at_that_power_factor_per_cm3": {"300 K": 2e+20, "600 K": 4e+20, "900 K": 7e+20}, "seebeck_coefficient_at_that_power_factor_microvolt_per_K": {"300 K": -134, "600 K": -166, "900 K": -177}, "gap_of_these_bands_eV": 2.67}, "ground_state": {"method": "r²SCAN+rVV10", "program": "dft", "energy_above_hull_meV_per_atom": 0, "magnetic_order": "none"}, "notes_on_the_results": {"notes": ["The bands are r²SCAN's, corrected by a fit to HSE06's own levels at 48 k-points. Near the edges the fit misses a point that is left out of it by about 13 meV, on average.", "The bands have a gap of 2.67 eV, against a gap of 2.15 eV in r²SCAN with spin–orbit coupling.", "Within 0.3 eV of their bottom, the conduction bands have minima at the zone-boundary point k = (0.5, 0, 0) (one valley), at a point near k = (0.05, 0.37, 0.02) (2 valleys, 0.17 eV higher) and at the zone-boundary point k = (0, 0, 0.5) (one valley, 0.28 eV higher). Here k is in the reciprocal axes of the conventional cell. Near the conduction band's bottom the fit misses one of HSE06's own levels by 47 meV, so a valley there may be only the fit's, and the electrons' masses and coefficients may be well off. Valleys with a barrier of under 15 meV between them count as one."]}, "run_times": {"this_property": ["r²SCAN single point (14 atoms, 24 k-points): 26 s on 4 vCPUs (AMD EPYC).", "r²SCAN single point (14 atoms, 96 k-points): 11 s on 16 vCPUs (AMD EPYC).", "r²SCAN single point with band energies, 3 runs (14 atoms, 24 k-points): from 11 s (bands at 30 k-points) to 17 s (bands at 76 k-points) on 16 vCPUs (AMD EPYC), summing to 41 s.", "r²SCAN+SOC single point with band energies, 9 runs (14 atoms, 24 k-points): from 14 s (bands at 6 k-points) to 44 s (bands at 54 k-points) on 16 vCPUs (AMD EPYC), summing to 5.1 min.", "Gaussian-process model of a hybrid's correction to the bands, 4 runs: 3 to 5 s each on 4 vCPUs (AMD EPYC), summing to 15 s.", "HSE06+SOC single point with band energies, 6 runs (14 atoms, 12 k-points, light settings): from 91 s (bands at 6 k-points) to 2.7 min (bands at 9 k-points) on 32 vCPUs (Intel Xeon), summing to 11 min.", "BoltzTraP2, band interpolation and Boltzmann transport (14 atoms, 18 bands, 322 irreducible k-points): 5 s on 4 vCPUs (AMD EPYC).", "BoltzTraP2, band interpolation and search for valleys (14 atoms, 18 bands, 322 irreducible k-points): 3 s on 4 vCPUs (AMD EPYC).", "Together these used 7.7 vCPU-hours."]}}